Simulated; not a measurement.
{"formula": "PdTeO4", "space_group": "P2_1/c", "property": "relaxed structure and formation energy", "method": {"name": "r²SCAN", "program": "our DFT code", "known_error": "On oxides and halides in our tests, it missed measured formation enthalpies by 0.07 eV per atom and volumes by 1% on average. Its competing phases and elements may have used any of our builds. Put on one zero, their energies agreed within 0.13 meV per atom in nine of ten, but about one magnetic run in fifty ended in another state."}, "notes": ["A learned potential took the relaxation's first steps, and DFT finished it. No distortion of lower symmetry was looked for, except any that an order of spins or orbitals brings, so the crystal may be unstable against one.", "The values with spin–orbit coupling rest on a further run, with no atom moved and the spins started along c. All the others leave it out. In our tests on six compounds, our DFT code and VASP differed by 0.01 eV per atom on average in the coupling's effect on the formation energy.", "The hull is built from a list of measured and predicted phases of these elements, in the same method. Most of those were relaxed by a learned potential and then loosely by DFT, which in a few left the potential's cell as it was.", "In our tests the cohesive energies of 22 transition metals missed by 0.4 eV per atom on average, and a compound carries its elements' errors in proportion.", "A label such as O1 counts that element's sites, in the structure's order.", "The formation energy is relative to fcc Pd (ferromagnetic in r²SCAN, unlike the real metal; the moments lower that metal by about 10 meV per Pd atom), trigonal Te and O₂ molecules.", "Its gap is called direct or indirect in the zone of the magnetic cell, which is twice as large as the crystal's primitive cell and folds its bands.", "r²SCAN can choose the wrong magnetic order, or give one to a crystal that really has none."], "caution": "Some of these results are doubtful; see the notes after them.", "structure": {"cell": {"a": 5.729, "b": 4.811, "c": 5.638, "beta": 110.91}, "sites": [["Pd", "2a", 0, 0, 0], ["Te", "2d", 0.5, 0, 0.5], ["O", "4e", 0.1827, 0.1694, 0.3759], ["O", "4e", 0.364, 0.7251, 0.6839]], "relaxed_in": "r²SCAN", "before_relaxation": {"source": "a calculated one from the Alexandria database", "space_group": "P2_1/c", "cell": {"a": 5.814, "b": 4.882, "c": 5.841, "beta": 113.47}, "sites": [["Pd", "2a", 0, 0, 0], ["Te", "2d", 0.5, 0, 0.5], ["O", "4e", 0.1632, 0.1919, 0.3504], ["O", "4e", 0.3509, 0.7007, 0.6563]]}}, "values": {"formation_energy_eV_per_atom": -0.748, "energy_above_hull_meV_per_atom": 68, "cohesive_energy_eV_per_atom": 3.7, "band_gap_eV": 0.27, "gap_is_direct": false, "least_direct_gap_eV": 0.29, "density_g_per_cm3": 6.82, "volume_Å3_per_atom": 12.1, "magnetic_order": "antiferromagnetic", "kind_of_order_is_decided_in_this_method": true, "net_moment_μB_per_formula_unit": 0.0, "formation_energy_with_spin_orbit_eV_per_atom": -0.737, "band_gap_with_spin_orbit_eV": 0.25, "dimensions_of_bonding": 3, "is_polar": false, "nearest_neighbours_Å": {"Te–O": 1.88, "Pd–O": 2.15}, "neighbours": {"Pd": "6 O (2 at 2.15, 2 at 2.16 and 2 at 2.25 Å) [PdO₆ octahedron, angles 72 to 108°]", "Te": "6 O (2 at 1.88, 2 at 1.99 and 2 at 2.00 Å) [TeO₆ octahedron, angles 83 to 97°]", "O1": "1 Te at 1.88 Å and 2 Pd at 2.15 and 2.16 Å", "O2": "2 Te at 1.99 and 2.00 Å (136° apart) and 1 Pd at 2.25 Å"}, "shortest_distances_of_other_pairs_Å": {"Pd–Pd": 3.71}, "lowest_mixture_of_other_formulas": [{"formula": "TeO3", "space_group": "R-3c", "share_of_atoms": 0.667, "formation_energy_eV_per_atom": -0.932, "structure_is_from": "the Materials Project"}, {"formula": "PdO", "space_group": "P4_2/mmc", "share_of_atoms": 0.333, "formation_energy_eV_per_atom": -0.586, "structure_is_from": "the Materials Project"}], "energy_above_that_mixture_meV_per_atom": 68}, "notes_on_the_results": {"notes": ["Through its 6 O, Pd shares edges with 2 Te, and corners with 4 Pd (Pd–O–Pd 118°) and 4 Te. Through its 6 O, Te shares edges with 2 Pd, and corners with 4 Pd and 4 Te (Te–O–Te 136°).", "Learned potentials relaxed some other structures of this formula and put them higher, and DFT didn't calculate them, so one may still be lower.", "Spin–orbit coupling changes the gap by at most a third, and on average narrows the direct gaps by under a third of the least one, so the bands are taken not to be inverted by it.", "Without a U, the gap in r²SCAN of a compound with moments on an open d shell can be several times too narrow."]}, "run_times": {"relaxation_and_ground_state": ["The learned potential PET-MAD, first guess at the structure, which DFT may not use (12 atoms): 12 s on 4 vCPUs (AMD EPYC).", "Our DFT code, r²SCAN single point, 9 runs (12 atoms): from 9 s (120 k-points, light settings) to 26 s (64 k-points, spin-polarised) on 4 vCPUs (AMD EPYC), summing to 2.7 min.", "Our DFT code, r²SCAN single point, 11 runs (spin-polarised): from 9 s (24 atoms, 72 k-points, light settings) to 20 s (24 atoms, 80 k-points, light settings) on 16 vCPUs (AMD EPYC), summing to 2.4 min.", "Our DFT code, r²SCAN relaxation, 6 runs: from 22 s (12 atoms, 256 k-points, 11 steps) to 62 s (12 atoms, 240 k-points, spin-polarised, 13 steps) on 16 vCPUs (AMD EPYC), summing to 3.2 min.", "Our DFT code, r²SCAN single point with band energies, 4 runs (24 atoms, spin-polarised): from 11 s (50 k-points, bands at 13 k-points) to 35 s (144 k-points, bands at 121 k-points) on 16 vCPUs (AMD EPYC), summing to 88 s.", "Our DFT code, r²SCAN+SOC single point with band energies, 2 runs (24 atoms, 50 k-points): 2.1 min (bands at 13 k-points) and 17 min (with a search for the band edges over many further k-points) on 16 vCPUs (AMD EPYC).", "Together these used 7.2 vCPU-hours."]}}